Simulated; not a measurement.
{"material": "amorphous Ge₁₆Sn₁₂Se₇₂", "nominal_atomic_percent": {"Ge": 16.0, "Se": 72.0, "Sn": 12.0}, "how_its_cells_were_made": "A learned potential (a NEP) cooled 6 melts of about 100 atoms (starting temperature 1200 K) at 0.7 K/ps, under 0.3 GPa, and another, PET-MAD, annealed them. VASP, in r²SCAN+rVV10 without spin, then relaxed each glass's atoms and volume at 0 K. The melts were cooled under a load, which was chosen to bring six trial glasses near their measured densities. So fast a quench leaves more disorder than a real glass has, and the composition may really crystallise or unmix.", "cell": "Number 4 of 6. One cell's values scatter about the glass's.", "atoms_in_the_cell": {"Ge": 16, "Se": 72, "Sn": 12}, "structure": {"method": "A learned potential's quench, last relaxed in r²SCAN+rVV10 by our DFT code.", "cubic_cell_side_angstrom": 14.574, "positions_angstrom": {"Ge": [[9.65, 8.2, 12.71], [6.4, 4.21, 0.19], [1.86, 3.37, 3.71], [1.69, 1.59, 10.39], [0.73, 6.54, 2.3], [14.16, 9.45, 2.42], [3.13, 10.5, 13.35], [11.86, 11.53, 3.97], [5.78, 14.07, 7.45], [8.64, 1.65, 8.06], [13.3, 1.49, 12.28], [7.13, 6.71, 10.04], [11.16, 2.86, 10.52], [1.0, 13.41, 12.61], [11.48, 10.69, 11.04], [3.2, 0.24, 4.71]], "Se": [[11.59, 3.0, 12.88], [7.5, 5.39, 6.64], [2.3, 9.47, 5.53], [0.75, 6.28, 7.79], [2.39, 9.88, 9.36], [14.44, 7.8, 4.13], [6.76, 6.51, 14.01], [5.9, 4.5, 2.55], [12.53, 0.96, 10.09], [13.81, 7.63, 11.69], [9.75, 3.05, 6.47], [9.64, 11.54, 4.8], [8.41, 0.44, 4.07], [9.52, 14.06, 7.61], [2.97, 0.19, 2.34], [8.73, 8.05, 3.89], [11.39, 5.7, 4.66], [3.63, 5.88, 9.38], [14.56, 3.61, 5.13], [8.6, 6.81, 8.13], [3.5, 2.55, 5.21], [0.86, 11.07, 12.93], [8.55, 11.15, 2.76], [5.61, 4.91, 10.24], [0.92, 2.71, 8.47], [8.38, 6.13, 12.16], [11.24, 7.45, 14.34], [13.66, 7.93, 7.59], [13.12, 11.01, 5.9], [11.83, 9.86, 2.26], [10.31, 5.44, 0.57], [4.84, 11.32, 11.98], [8.83, 2.58, 10.27], [7.93, 3.82, 3.46], [9.97, 12.49, 10.98], [5.46, 6.32, 5.98], [13.26, 11.24, 9.65], [0.84, 2.61, 12.37], [5.26, 13.7, 5.12], [1.33, 13.98, 5.93], [3.0, 14.28, 13.45], [3.16, 8.11, 13.08], [12.54, 13.58, 3.01], [6.89, 14.47, 11.67], [5.62, 9.87, 1.01], [3.98, 1.78, 10.35], [5.9, 13.8, 0.98], [0.63, 8.26, 0.65], [1.19, 1.7, 2.14], [11.35, 2.41, 2.12], [4.62, 2.98, 13.79], [8.25, 2.77, 14.45], [0.91, 13.89, 10.28], [2.78, 5.48, 2.94], [9.85, 14.03, 0.06], [7.62, 12.81, 8.24], [4.31, 10.08, 6.54], [13.98, 4.89, 1.27], [0.62, 11.61, 2.48], [11.69, 1.75, 6.26], [5.21, 7.63, 1.67], [3.51, 10.83, 1.12], [6.3, 1.81, 7.73], [8.11, 9.84, 13.57], [13.59, 14.19, 13.7], [10.42, 8.61, 10.5], [12.02, 10.48, 13.36], [4.15, 12.96, 8.72], [6.22, 8.84, 10.32], [0.34, 5.51, 11.85], [11.72, 4.79, 9.26], [5.73, 10.38, 4.7]], "Sn": [[4.41, 13.86, 11.2], [14.26, 4.69, 9.51], [0.01, 9.02, 9.7], [8.2, 13.58, 1.99], [9.78, 11.79, 13.42], [9.47, 5.81, 3.0], [6.21, 7.92, 4.09], [6.4, 1.11, 13.83], [12.81, 4.06, 3.36], [3.77, 8.14, 10.61], [0.91, 11.61, 5.03], [10.94, 0.71, 4.01]]}}, "density": {"method": "The volume that VASP's r²SCAN+rVV10 gave after the learned potential's quench.", "known_error": "It was about 4% under the measured density in 32 chalcogenide glasses and films.", "g_per_cm3": 4.44}, "thermal_conductivity": {"method": "Calculated by the harmonic theory of Allen and Feldman, in r²SCAN+rVV10 without spin, by our plane-wave PAW DFT code. That relaxed the cell's atoms again at its volume, to 0.003 eV/Å, and found its force constants by perturbation theory, at 300 eV and Γ. They were interpolated to 4×4×4 wavevectors, with the long-ranged forces of the Born charges. A mode's diffusivity sums its couplings to the others by the heat flux, and we gave that sum's delta function a Gaussian's standard deviation of 0.37 meV, which is four spacings of the lower half of the modes. The modes have Bose–Einstein statistics, and the structure is frozen at every temperature. Anharmonicity, the long free paths of sound waves, any electrons' heat and a film's interfaces are left out.", "known_error": "It usually reads low, and it failed its check on changes. For about 35 chalcogenide glasses and films at room temperature, it gave a median of about 0.75 of the measured value, and 0.6 to 1.15 for eight in ten. Most bulk selenides read about 0.7, as did Ge₂Sb₂Te₅, the best-measured film, while one laboratory's films and two Te-rich glasses mostly read high. It followed the changes among bulk Ge–Ga–Se glasses, but among like tellurides it did worse than assuming none. Other temperatures are unchecked, and many such glasses soften or crystallise below 600 K.", "at_300_k_w_per_m_k": 0.143, "along_x_y_and_z_at_300_k_w_per_m_k": [0.156, 0.163, 0.111], "by_temperature_w_per_m_k": {"100 K": 0.13, "150 K": 0.137, "200 K": 0.141, "250 K": 0.142, "300 K": 0.143, "400 K": 0.144, "500 K": 0.145, "600 K": 0.145}}, "dielectric_response": {"method": "Perturbation theory in r²SCAN+rVV10 by our DFT code, on one shifted k-point, with the ions' part from the harmonic modes at Γ. One soft mode can dominate that part in a cell.", "known_error": "These weren't checked against measurements, and defect levels in a quenched cell's gap can inflate them. In 99 chalcogenide cells the electronic constant was a median 6% above that of a method in VASP, and the static one 9%.", "electronic_dielectric_constant": 6.75, "static_dielectric_constant": 10.4, "mean_born_charges_e": {"Ge": 2.39, "Se": -1.0, "Sn": 2.81}}, "run_times": ["r²SCAN+rVV10 relaxation, perturbation theory with a field and Allen–Feldman sums in our DFT code (100 atoms): 1,071 s on 16 vCPUs (AMD EPYC)."]}